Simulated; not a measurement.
{"formula": "Fe5ZnAl2", "space_group": "I4/mmm", "property": "magnetic moments under pressure", "method": {"name": "r²SCAN, from cells of slightly less and more volume with the shape and atoms relaxed, at 0 K", "program": "dft", "known_error": "In our tests of r²SCAN on three strongly magnetic metals, the net moment's fall with pressure was within 12% of the measured one in two of them, but three times too small in YFe₂, and in 29 crystals whose d ln m/d ln V was 1 or more, another meta-GGA found no magnetic order in half, and typically differed by a factor of two in the rest."}, "notes": ["The remaining notes are on the crystal's structure and ground state.", "r²SCAN puts the magnetic metals Cr, Fe and Co too low in energy beside many of their compounds, so one that has been made can seem unstable, most of all where that element is among its competing phases.", "r²SCAN can give a metal moments that are too large, or that the real one lacks, and can choose the wrong order."], "caution": "Some of these results are doubtful; see the notes after them.", "values": {"log_moment_slope_with_log_volume": null, "hydrostatic_bulk_modulus_GPa": null}, "structure": {"cell": {"a": 5.989, "c": 5.53}, "sites": [["Fe", "2a", 0, 0, 0], ["Fe", "8f", 0.25, 0.25, 0.25], ["Zn", "2b", 0, 0, 0.5], ["Al", "4c", 0, 0.5, 0]], "relaxed_in": "r²SCAN", "starting_structure": "a calculated one from the Alexandria database"}, "ground_state": {"method": "r²SCAN", "program": "dft", "energy_above_hull_meV_per_atom": 125, "magnetic_order": "ferromagnetic"}, "notes_on_the_results": {"notes": ["Under pressure the cell has a strain that costs next to nothing, so no slope is given.", "Its elastic constants didn't settle whether the structure is mechanically stable, and these results are for it with its symmetry kept.", "The remaining notes are on the crystal's structure and ground state.", "Started from a learned potential's guess instead, DFT relaxes the crystal into another form, with space group I4/mmm and 12.44 Å³ per atom, which is 81 meV per atom lower, and which the energy above the hull doesn't count."]}, "run_times": {"this_property": ["r²SCAN relaxation in a fixed cell, 3 runs (8 atoms, 864 k-points, spin-polarised, 1 step): 11 to 23 s each on 16 vCPUs (Intel Xeon), summing to 47 s."]}}